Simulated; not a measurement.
{"formula": "Pm2(CN2)S2", "space_group": "C2/m", "property": "electric field gradients and quadrupole couplings", "method": {"name": "r²SCAN", "program": "our DFT code", "known_error": "In our tests on 74 crystals, 83 quadrupole couplings of various elements lay typically 10% from the measured ones, and within 25% four times in five, though small ones can be far off."}, "notes": ["The gradients are for atoms at rest. Vzz is the tensor's principal value of largest size. A coupling is the size of eQVzz/h, for the isotope's tabulated quadrupole moment Q (Stone, IAEA, INDC(NDS)-0833, 2021).", "Any hyperfine field from the 4f moments of Pm is left out.", "The remaining notes are on the crystal's structure and ground state.", "Pm is calculated as trivalent, with its 4f electrons held in the core, so their moment and levels are left out. Its PAW file is pslibrary's, regenerated with an added f projector that was set by agreement with VASP.", "The gap in r²SCAN is usually too narrow, but the 4f levels that are left out, above all Pr's and Tb's, can really lie inside a wide gap, and make the real one narrower still."], "caution": "Some of these results are doubtful; see the notes after them.", "structure": {"cell": {"a": 9.243, "b": 4.136, "c": 6.955, "beta": 98.53}, "sites": [["Pm", "4i", 0.3184, 0, 0.2531], ["C", "2a", 0, 0, 0], ["N", "4i", 0.1202, 0, 0.9451], ["S", "4i", 0.3724, 0, 0.661]], "relaxed_in": "r²SCAN", "starting_structure": "a calculated one from the Alexandria database"}, "values": {"sites": {"Pm": {"Vzz_1e21_V_per_m2": null}, "C": {"Vzz_1e21_V_per_m2": -4.43, "asymmetry": 0.01}, "N": {"Vzz_1e21_V_per_m2": 1.17, "asymmetry": 0.13, "Vzz_axis": "towards a neighbouring C", "isotope": "14N", "quadrupole_coupling_size_MHz": 0.58, "highest_NQR_line_MHz": 0.453}, "S": {"Vzz_1e21_V_per_m2": -1.18, "asymmetry": 0.66, "isotope": "33S", "quadrupole_coupling_size_MHz": 1.98, "highest_NQR_line_MHz": 1.06}}}, "ground_state": {"method": "r²SCAN", "program": "our DFT code", "energy_above_hull_meV_per_atom": 0, "magnetic_order_without_4f_moments": "none"}, "notes_on_the_results": {"notes": ["In 10²¹ V/m², Vzz comes out as −3.08 (asymmetry 1.00) at Pm. That isn't given as a value, since the 4f electrons are frozen as a round shell, which leaves out their own gradient.", "By Löwdin's projections, N's p orbital along the axis of Vzz holds 1.33 electrons, and the two across it 1.40 each on average. These counts move charge from anions to cations, so they compare only between sites with like neighbours, and to about 0.03 electron. In our tests an imbalance of under 0.2 electron followed the gradient poorly.", "Where the asymmetry is near 1, Vzz's sign and axis say little."]}, "run_times": {"this_property": ["Our DFT code, r²SCAN single point with electric field gradients (7 atoms, 300 k-points): 12 s on 4 vCPUs (Intel Xeon).", "Our DFT code, r²SCAN single point (7 atoms, 300 k-points): 18 s on 4 vCPUs (Intel Xeon).", "Together these used 2.0 vCPU-minutes."]}}